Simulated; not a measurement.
{"formula": "RbGdHgSe3", "space_group": "Cmcm", "property": "Mössbauer parameters", "of": {"nucleus": "155Gd"}, "method": {"name": "r²SCAN+rVV10", "program": "dft", "known_error": "In our tests its isomer shifts missed 17 measured ones by 0.02 mm/s on average, of a range of 0.7."}, "notes": ["The parameters are for atoms at rest. Velocities are for the γ ray of 86.5 keV. The coupling is eQVzz, for the ground level's tabulated quadrupole moment Q of +1270 mb (Stone, IAEA, INDC(NDS)-0833, 2021).", "The isomer shift is against a source in SmPd₃, from the density at the nucleus by a straight line that is fitted to the measured shifts of 17 sites. Thirteen of those sites are in closely related silicides, and none is in an oxide. In our tests on three metals, Vzz was 0.4 to 1.6 times the measured one.", "Spin–orbit coupling is left out, which can move the gradients at and beside Gd and Hg. In our tests it moved some heavy elements' by next to nothing, and Bi's in Bi₂Se₃ by over half.", "The gradients are those of the magnetic state, whose order, uneven filling of the orbitals or slight distortion can give a site a gradient or an asymmetry that the structure's symmetry forbids.", "The remaining notes are on the crystal's structure and ground state.", "The gap in r²SCAN+rVV10 is typically 20 to 30% too narrow, by our tests.", "r²SCAN+rVV10 can choose the wrong magnetic order, or give one to a crystal that really has none."], "structure": {"cell": {"a": 4.255, "b": 15.072, "c": 11.068}, "sites": [["Rb", "4c", 0, 0.254, 0.25], ["Gd", "4a", 0, 0, 0], ["Hg", "4c", 0, 0.5462, 0.25], ["Se", "4c", 0, 0.9326, 0.25], ["Se", "8f", 0, 0.3708, 0.5446]], "relaxed_in": "r²SCAN+rVV10", "starting_structure": "a calculated one, made by putting other elements into a structure from the Materials Project or the Crystallography Open Database and relaxing it with the learned potential PET-OMat"}, "values": {"sites": {"Gd": {"isomer_shift_mm_per_s": 0.55, "quadrupole_coupling_mm_per_s": 3.54, "Vzz_1e21_V_per_m2": 8.05, "asymmetry": 0.15, "Vzz_axis": "at 74° to its shortest bond (to Se)"}}}, "ground_state": {"method": "r²SCAN+rVV10", "program": "dft", "energy_above_hull_meV_per_atom": 4, "magnetic_order": "antiferromagnetic"}, "notes_on_the_results": {"notes": ["No hyperfine field is given, since in our tests at Eu and Gd its contact part was 3 to 8 times the whole measured field."]}, "run_times": {"this_property": ["r²SCAN+rVV10 single point with electric field gradients (24 atoms, 72 k-points, spin-polarised): 96 s on 16 vCPUs (Intel Xeon)."]}}